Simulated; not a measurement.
{"formula": "AlN", "space_group": "F-43m", "property": "orbital make-up of the electronic states", "method": {"name": "r²SCAN, with Löwdin's projections of the states", "program": "our DFT code", "known_error": "In our tests on 61 crystals, our DFT code and VASP agreed within 0.05 eV on a centre and 1 point on a share nine times in ten, but another choice of orbitals often changes a share by 10 to 60% of itself, and typically moves a centre by 0.1 eV, or by 0.3 for an early metal's d and 0.7 for a metal's p."}, "notes": ["Our DFT code projects the states on free atoms' orbitals, made orthogonal by Löwdin's method, and our own script averages over energy, so counts and shares are approximate.", "A shell's centre is the mean energy of the middle 80% of its filled states, over all its element's atoms, and its marks are the means around their 10% and 90% points. Its count includes its share of the bonds, so a formally empty shell has one too.", "What a shell has below the lowest energy that is counted, as in the 2s bands of N, O and F, is left out, so its count can be short.", "Energies are from the valence-band top, and states are counted down to −12 eV. A shell may have gaps between its marks, so its centre is a mean and needn't be a level. Weight in a distant band can pull a mark far out, and the centre too.", "The shares of the highest filled and the lowest empty state are means over any states that are degenerate with them. Those within 0.3 eV can differ, since a flatter band nearby can outweigh that state.", "The rest of the states lies in shells that aren't named, such as most elements' outer s, or in no orbital, as between the atoms.", "The remaining notes are on the crystal's structure and ground state.", "The gap in r²SCAN is typically 20 to 30% too narrow, by our tests."], "caution": "The crystal's structure or ground state is in some doubt; see the notes after the results.", "structure": {"cell": {"a": 4.37}, "sites": [["Al", "4a", 0, 0, 0], ["N", "4c", 0.25, 0.25, 0.25]], "relaxed_in": "r²SCAN", "starting_structure": "a calculated one from the Materials Cloud three-dimensional crystals database, as copied in the data set Massive Atomic Diversity"}, "values": {"filled_shells": {"Al 3p": {"electrons_per_atom": 0.8, "centre_eV": -2.73, "lower_mark_eV": -5.0, "upper_mark_eV": -0.8}, "N 2p": {"electrons_per_atom": 4.6, "centre_eV": -2.1, "lower_mark_eV": -4.7, "upper_mark_eV": -0.5}}, "shares_within_0.3_eV_of_the_valence_band_top_percent": {"N 2p": 94, "Al 3p": 3, "the rest": 3}, "shares_within_0.3_eV_of_the_conduction_band_bottom_percent": {"Al 3p": 66, "N 2p": 2, "the rest": 32}, "shares_of_the_highest_filled_state_percent": {"N 2p": 96, "Al 3p": 1, "the rest": 3}, "shares_of_the_lowest_empty_state_percent": {"Al 3p": 68, "the rest": 32}}, "ground_state": {"method": "r²SCAN", "program": "our DFT code", "energy_above_hull_meV_per_atom": 24, "magnetic_order": "none"}, "notes_on_the_results": {"notes": ["The remaining notes are on the crystal's structure and ground state.", "The crystal lies 24 meV per atom above another structure of this formula, a measured one (COD 9008860) in space group P6_3mc."]}, "run_times": {"this_property": ["Our DFT code, r²SCAN single point with density of states (2 atoms, 10×10×10 k-mesh, 22×22×22 k-mesh for the density of states): 3 s on 4 vCPUs (Intel Xeon)."]}}